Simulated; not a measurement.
{"formula": "YbIr3B2", "space_group": "P6/mmm", "property": "relaxed structure and formation energy", "method": {"name": "r²SCAN", "program": "dft", "known_error": "On alloys and other crystals with few anions or none in our tests, it missed measured formation enthalpies by 0.05 eV per atom and volumes by 1.5% on average."}, "notes": ["A learned potential took the relaxation's first steps, and DFT finished it. No distortion of lower symmetry was looked for, except any that an order of spins or orbitals brings, so the crystal may be unstable against one.", "The values with spin–orbit coupling rest on a further run, with no atom moved and the spins started along c. All the others leave it out.", "The hull is built from a list of measured and predicted phases of these elements, in the same method. Most of those were relaxed by a learned potential and then loosely by DFT, which in a few left the potential's cell as it was.", "In our tests the cohesive energies of 22 transition metals missed by 0.4 eV per atom on average, and a compound carries its elements' errors in proportion.", "The formation energy is relative to fcc Yb, fcc Ir and α-rhombohedral B.", "Our list of phases has no other structure of this formula, so none was compared.", "r²SCAN binds trivalent Yb too weakly, by about 0.6 eV for each Yb atom beyond its usual error, and divalent YbCl₂ by 0.4, in our tests against measurement. It also puts Yb's filled 4f levels too high, which narrows the gap of a compound of divalent Yb or closes it."], "caution": "Some of these results are doubtful; see the notes after them.", "values": {"formation_energy_eV_per_atom": -0.695, "energy_above_hull_meV_per_atom": 0, "cohesive_energy_eV_per_atom": 6.66, "band_gap_eV": 0.0, "states_at_fermi_level_per_eV_per_atom": null, "unenhanced_sommerfeld_coefficient_mJ_per_K2_per_mol_of_atoms": null, "density_g_per_cm3": 16.13, "volume_Å3_per_atom": 13.23, "magnetic_order": "antiferromagnetic", "kind_of_order_is_decided_in_this_method": false, "net_moment_μB_per_formula_unit": 0.0, "formation_energy_with_spin_orbit_eV_per_atom": -0.686, "band_gap_with_spin_orbit_eV": 0.0, "states_at_fermi_level_with_spin_orbit_per_eV_per_atom": null, "dimensions_of_bonding": 3, "is_polar": false, "nearest_neighbours_Å": {"Ir–B": 2.18, "Yb–Yb": 2.93}, "neighbours": {"Yb": "2 Yb at 2.93 Å, 12 Ir at 3.16 Å and 6 B at 3.23 Å", "Ir": "4 B at 2.18 Å, 6 Ir (4 at 2.79 and 2 at 2.93 Å) and 4 Yb at 3.16 Å", "B": "6 Ir at 2.18 Å and 3 Yb at 3.23 Å"}, "lowest_mixture_of_other_formulas": [{"formula": "YbIr2B2", "space_group": "Fddd", "share_of_atoms": 0.833, "formation_energy_eV_per_atom": -0.816, "structure_is_by_analogy": true}, {"formula": "Ir", "share_of_atoms": 0.167}], "energy_above_that_mixture_meV_per_atom": -15}, "structure": {"cell": {"a": 5.589, "c": 2.934}, "sites": [["Yb", "1a", 0, 0, 0], ["Ir", "3g", 0.5, 0, 0.5], ["B", "2c", "1/3", "2/3", 0]], "relaxed_in": "r²SCAN", "before_relaxation": {"source": "a calculated one from the Materials Project", "space_group": "P6/mmm", "cell": {"a": 5.631, "c": 2.929}, "sites": [["Yb", "1a", 0, 0, 0], ["Ir", "3g", 0.5, 0, 0.5], ["B", "2c", "1/3", "2/3", 0]]}}, "notes_on_the_results": {"notes": ["The relaxed crystal is itself among the listed phases, one from the Materials Project, and the Materials Project or the COD lists a sample in its space group.", "The magnetic order is undecided, since the lowest states are too close to rank with confidence. DFT often gives a metal weak moments that the real one lacks, so this one's may not be real.", "No value is given for the states at the Fermi level or the Sommerfeld coefficient, since the states vary too steeply with energy there for an average to describe them."]}, "run_times": {"relaxation_and_ground_state": ["r²SCAN single point, 9 runs: from 7 s (6 atoms, 637 k-points, light settings) to 84 s (6 atoms, 1,700 k-points, spin-polarised) on 4 vCPUs (AMD EPYC), summing to 5.7 min.", "r²SCAN single point, 3 runs (12 atoms, spin-polarised): from 26 s (384 k-points, light settings) to 98 s (850 k-points) on 16 vCPUs (AMD EPYC), summing to 2.6 min.", "r²SCAN relaxation, 4 runs (spin-polarised): from 45 s (6 atoms, 637 k-points, 6 steps) to 4.2 min (12 atoms, 850 k-points, 4 steps) on 16 vCPUs (AMD EPYC), summing to 6.6 min.", "r²SCAN single point with band energies (12 atoms, 850 k-points, bands at 251 k-points, spin-polarised): 1.9 min on 16 vCPUs (AMD EPYC).", "r²SCAN single point with density of states (12 atoms, 150 k-points, 1,200-point k-mesh for the density of states, spin-polarised): 60 s on 16 vCPUs (AMD EPYC).", "r²SCAN+SOC single point with density of states (12 atoms, 150 k-points, 1,200-point k-mesh for the density of states): 5.6 min on 16 vCPUs (AMD EPYC).", "Together these used 5.1 vCPU-hours."]}}